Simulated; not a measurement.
{"formula": "Ti8CoNi3", "space_group": "P4/mmm", "property": "altermagnetism and spin splitting", "method": {"name": "r²SCAN", "program": "dft", "known_error": "Its classing of a given order agreed with a second analysis for all 137 antiferromagnets in our tests, so it is as sure as the calculated order and structure."}, "notes": ["The remaining notes are on the crystal's structure and ground state.", "r²SCAN puts the magnetic metals Cr, Fe and Co too low in energy beside many of their compounds, so one that has been made can seem unstable, most of all where that element is among its competing phases.", "r²SCAN can give a metal moments that are too large, or that the real one lacks, and can choose the wrong order."], "caution": "The crystal's structure or ground state is in some doubt; see the notes after the results.", "structure": {"cell": {"a": 2.994, "c": 19.311}, "sites": [["Ti", "2g", 0, 0, 0.171], ["Ti", "2g", 0, 0, 0.3283], ["Ti", "2h", 0.5, 0.5, 0.0773], ["Ti", "2h", 0.5, 0.5, 0.4213], ["Co", "1a", 0, 0, 0], ["Ni", "1b", 0, 0, 0.5], ["Ni", "2h", 0.5, 0.5, 0.2497]], "relaxed_in": "r²SCAN", "starting_structure": "a guess, made by putting other elements into another crystal's structure, and relaxing or resizing it with learned potentials"}, "values": {"is_altermagnet": false, "largest_spin_moment_within_a_sphere_μB": 1.23}, "ground_state": {"method": "r²SCAN", "program": "dft", "energy_above_hull_meV_per_atom": 4, "magnetic_order": "antiferromagnetic", "kind_of_order_is_decided_in_this_method": false}, "notes_on_the_results": {"notes": ["In the calculated order, spins are parallel out to 19.17 Å, and opposed in all of the Co–Co pairs at 19.31 Å and in all at 19.54 Å. The real crystal's pattern can be another.", "It isn't an altermagnet, since a translation takes one spin's atoms to the other's, which makes the two spins' bands the same at every k-point. None of the orders that were searched is one.", "The remaining notes are on the crystal's structure and ground state.", "The magnetic order is undecided, since the lowest states are too close to rank with confidence."]}}